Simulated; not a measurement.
{"formula": "Na4US5", "space_group": "I4/m", "property": "relaxed structure and formation energy", "method": {"name": "r²SCAN", "program": "dft", "known_error": "On compounds of Pa to Cm in our tests, with or without rVV10, it missed over 50 measured formation enthalpies by 0.07 to 0.08 eV per atom and 147 volumes by 2.2% on average. Its competing phases and elements may have used any of our builds. Put on one zero, their energies agreed within 0.13 meV per atom in nine of ten, but about one magnetic run in fifty ended in another state."}, "notes": ["A learned potential took the relaxation's first steps, and DFT finished it. No distortion of lower symmetry was looked for, except any that an order of spins or orbitals brings, so the crystal may be unstable against one.", "The values with spin–orbit coupling rest on a further run, with no atom moved. All the others leave it out. With Pa to Cm we haven't tested the coupling's effect on the formation energy against measurement, and it can differ much between functionals and between programs.", "The hull is built from a list of measured and predicted phases of these elements, in the same method. Most of those were relaxed by a learned potential and then loosely by DFT, which in a few left the potential's cell as it was.", "In our tests the cohesive energies of Th to Cm missed by up to 1 eV per atom.", "A label such as S1 counts that element's sites, in the structure's order.", "The formation energy is relative to bcc Na, α-U and orthorhombic S₈.", "Our list of phases has no other structure of this formula, so none was compared.", "Uranium has no stable isotope, so this crystal is radioactive.", "With spin–orbit coupling a gap in r²SCAN is usually too narrow, so it needn't be nearer the real one than the gap without."], "values": {"formation_energy_eV_per_atom": -1.448, "energy_above_hull_meV_per_atom": 31, "cohesive_energy_eV_per_atom": 3.9, "band_gap_eV": 1.08, "gap_is_direct": false, "least_direct_gap_eV": 1.1, "density_g_per_cm3": 3.67, "volume_Å3_per_atom": 22.2, "magnetic_order": "none", "formation_energy_with_spin_orbit_eV_per_atom": -1.463, "band_gap_with_spin_orbit_eV": 0.86, "least_direct_gap_with_spin_orbit_eV": 0.95, "dimensions_of_bonding": 3, "is_polar": false, "nearest_neighbours_Å": {"U–S": 2.51, "Na–S": 2.78}, "neighbours": {"Na": "6 S at 2.78 to 3.15 Å [NaS₆ octahedron, uneven bonds, angles 77 to 97°]", "U": "6 S (4 at 2.51 and 2 at 2.76 Å) [US₆ octahedron]", "S1": "2 U at 2.76 Å and 4 Na at 2.84 Å", "S2": "1 U at 2.51 Å and 5 Na at 2.78 to 3.15 Å"}, "shortest_distances_of_other_pairs_Å": {"Na–Na": 3.95, "Na–U": 3.96}, "lowest_mixture_of_other_formulas": [{"formula": "Na3US4", "space_group": "P2/c", "share_of_atoms": 0.8, "formation_energy_eV_per_atom": -1.597, "structure_is_from": "Alexandria"}, {"formula": "Na2S2", "space_group": "P6_3/mmc", "share_of_atoms": 0.2, "formation_energy_eV_per_atom": -1.007, "structure_is_from": "the Materials Project"}], "energy_above_that_mixture_meV_per_atom": 31}, "structure": {"cell": {"a": 8.969, "c": 5.518}, "sites": [["Na", "8h", 0.1988, 0.4006, 0], ["U", "2a", 0, 0, 0], ["S", "2b", 0, 0, 0.5], ["S", "8h", 0.0836, 0.7326, 0]], "relaxed_in": "r²SCAN", "before_relaxation": {"source": "a calculated one from the Open Quantum Materials Database", "space_group": "I4/m", "cell": {"a": 9.065, "c": 5.518}, "sites": [["Na", "8h", 0.2004, 0.3975, 0], ["U", "2a", 0, 0, 0], ["S", "2b", 0, 0, 0.5], ["S", "8h", 0.0812, 0.7345, 0]]}}, "notes_on_the_results": {"notes": ["Through its 6 S, Na shares edges with 9 Na and 3 U, and corners with 5 Na (Na–S–Na 166 to 180°) and 1 U. Through its 6 S, U shares edges with 12 Na, and corners with 4 Na and 2 U (U–S–U 180°).", "The relaxed crystal is itself among the listed phases, one from OQMD.", "No moments survive from a start with parallel spins.", "The band gap is indirect, from a point near k = (0.75, 0, 0) to the zone-boundary point k = (0.5, 0, 0.5). The least direct gap lies at a point near k = (0.75, 0, 0). Here k is in the reciprocal axes of the conventional cell.", "At its size, the gap in r²SCAN is typically 20 to 40% too narrow, by our tests, and can be under half the real one."]}, "run_times": {"relaxation_and_ground_state": ["The learned potential PET-OMat, first guess at the structure, which DFT may not use (10 atoms): 10 s on 4 vCPUs (AMD EPYC).", "r²SCAN single point, 3 runs (10 atoms): from 7 s (32 k-points) to 14 s (180 k-points) on 4 vCPUs (Intel Xeon), summing to 33 s.", "r²SCAN relaxation (10 atoms, 45 k-points, 6 steps): 29 s on 4 vCPUs (Intel Xeon 6975P-C).", "r²SCAN single point with band energies, 2 runs (10 atoms, 45 k-points): 9 s (bands at 44 k-points) and 9 s (bands at 22 k-points) on 4 vCPUs (Intel Xeon 6975P-C).", "r²SCAN+SOC single point with band energies (10 atoms, 32 k-points, bands at 11 k-points): 25 s on 4 vCPUs (Intel Xeon Platinum 8124M).", "r²SCAN+SOC single point with band energies (10 atoms, 32 k-points, with a search for the band edges over many further k-points): 7 s on 16 vCPUs (AMD EPYC).", "Together these used 9.5 vCPU-minutes."]}}